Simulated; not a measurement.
{"formula": "Mg2B2O5", "space_group": "P1", "property": "effective masses", "method": {"name": "r²SCAN without spin–orbit coupling or phonons, as the bare bands' conductivity masses, averaged over each edge's carriers at 300 K", "program": "The DFT code and BoltzTraP2 26.3.1", "known_error": "We have no test on bands as narrow as its holes', whose masses depend strongly on the functional, and whose real carriers often hop as small polarons, while in our tests the electrons' masses of 12 semiconductors were 8% off HSE06's."}, "notes": ["A carrier's mass is the harmonic mean over directions.", "The distance to the next band is the least at one k-point, among the states within 0.1 eV of the edge.", "Coordinates of k are in the reciprocal axes of the conventional cell.", "The remaining notes are on the crystal's structure and ground state.", "The gap in r²SCAN is typically 20 to 30% too narrow, by our tests."], "structure": {"cell": {"a": 3.074, "b": 4.927, "c": 6.359, "alpha": 67.92, "beta": 86.48, "gamma": 87.74}, "sites": [["Mg", "1a", 0, 0, 0], ["Mg", "1a", 0.5034, 0.4881, 0.6033], ["B", "1a", 0.5772, 0.4275, 0.0997], ["B", "1a", 0.9459, 0.0459, 0.4913], ["O", "1a", 0.0179, 0.1818, 0.6368], ["O", "1a", 0.4704, 0.3196, 0.9408], ["O", "1a", 0.512, 0.7033, 0.093], ["O", "1a", 0.7994, 0.2089, 0.2742], ["O", "1a", 1.0007, 0.7581, 0.539]], "relaxed_in": "r²SCAN", "starting_structure": "a calculated one from the Alexandria database"}, "values": {"electron_mass_mₑ": 0.49, "electron_masses_by_direction_mₑ": {"at 22° from the normal to the bc plane": 0.41, "at 16° from [1−11]": 0.5, "at 8° from b": 0.58}, "electron_density_of_states_mass_mₑ": 0.49, "effective_density_of_conduction_states_at_300_K_per_cm3": 8.6e+18, "conduction_bottom_at": "Γ", "distance_to_the_next_conduction_band_eV": 1.83, "hole_mass_mₑ": 3.2, "hole_masses_by_direction_mₑ": {"at 21° from [101]": 1.5, "at 11° from b": 5.3, "at 22° from the normal to the bc plane": 15}, "hole_density_of_states_mass_mₑ": 4.7, "effective_density_of_valence_states_at_300_K_per_cm3": 2.5e+20, "valence_top_at": "zone-boundary point k = (0, 0, 0.5)", "distance_to_the_next_valence_band_eV": 0.69}, "ground_state": {"method": "r²SCAN", "program": "dft", "energy_above_hull_meV_per_atom": 74, "magnetic_order": "none"}, "notes_on_the_results": {"notes": ["The remaining notes are on the crystal's structure and ground state.", "The crystal lies 74 meV per atom above another structure of this formula, a measured one (COD 2004240) in space group P2_1/c."]}, "run_times": {"this_property": ["r²SCAN single point with band energies, 4 runs (9 atoms, 112 k-points): from 5 s (bands at 304 k-points) to 8 s (bands at 320 k-points) on 16 vCPUs (Intel Xeon), summing to 25 s.", "r²SCAN single point with band energies (9 atoms, 112 k-points, bands at 92 k-points): 11 s on 4 vCPUs (Intel Xeon).", "BoltzTraP2, band interpolation and Boltzmann transport (9 atoms, 2 bands, 687 irreducible k-points): 18 s on 4 vCPUs (AMD EPYC).", "Together these used 8.6 vCPU-minutes."]}}